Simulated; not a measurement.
{"formula": "Ag4Br5F2", "space_group": "C2/m", "property": "magnetic ground state among collinear orders", "method": {"name": "r²SCAN+rVV10", "program": "dft", "known_error": "On oxides and halides that come out as metals without a U in our tests, it told rightly whether a magnet has a net moment or is an antiferromagnet in 25 of 44, and gave moments to 32 of 38 that have no magnetic order. Its competing phases and elements may have used any of our builds. Put on one zero, their energies agreed within 0.13 meV per atom in nine of ten, but about one magnetic run in fifty ended in another state."}, "notes": ["The moments are spins alone, and a site's is that within a sphere whose radius is about 0.4 of its atom's shortest bond.", "A label such as Ag1 counts that element's sites, in the structure's order.", "Without a U, r²SCAN+rVV10 can turn an insulating oxide or halide with moments into a metal.", "r²SCAN+rVV10 can give a metal moments that are too large, or that the real one lacks, and can choose the wrong order."], "caution": "Some of these results are doubtful; see the notes after them.", "values": {"magnetic_order": "antiferromagnetic", "kind_of_order_is_decided_in_this_method": true, "net_moment_μB_per_formula_unit": 0.0, "site_moments_μB": {"Ag1": [0.23, -0.23], "Br2": [0.17, -0.17], "Br3": [0.16, -0.16]}, "list_of_orders": [{"order": "the ground state's order (spins opposed in all of the Ag1–Ag1 pairs at 4.15 Å and none at 6.01 Å)", "energy_meV_per_magnetic_atom": -19.9}, {"order": "spins opposed in none of the Ag1–Ag1 pairs at 4.15 Å and all at 6.01 Å", "energy_meV_per_magnetic_atom": -19.6}, {"order": "parallel spins (0.1 μB on Ag)", "energy_meV_per_magnetic_atom": 0}, {"order": "no moments", "energy_meV_per_magnetic_atom": 8.3}]}, "structure": {"cell": {"a": 13.011, "b": 3.721, "c": 10.584, "beta": 97.35}, "sites": [["Ag", "4i", 0.2082, 0, 0.661], ["Ag", "4i", 0.3669, 0, 0.0567], ["Br", "2a", 0, 0, 0], ["Br", "4i", 0.155, 0, 0.35], ["Br", "4i", 0.431, 0, 0.3342], ["F", "4i", 0.2224, 0, 0.8949]], "relaxed_in": "r²SCAN+rVV10", "starting_structure": "a calculated one from the Alexandria database"}, "ground_state": {"method": "r²SCAN+rVV10", "program": "dft", "energy_above_hull_meV_per_atom": 8}, "notes_on_the_results": {"notes": ["By their coarse meshes of k-points, the list's energies can be several meV off.", "The crystal's relaxation began in space group P-1 with 11 atoms in the primitive cell, and ended within 0.03 Å of the higher symmetry of space group C2/m.", "Spins are parallel out to 3.72 Å, and opposed in all of the Ag1–Ag1 pairs at 4.15 Å.", "This is the lowest state found from 15 collinear starts. The list's distances and energies, per magnetic atom, are from rougher runs with fewer k-points, on the structure relaxed from parallel spins. With the two compared states relaxed and with the full k-points, this state lies 14.9 meV per magnetic atom below the state without moments. The atoms that count as magnetic here are half of the Ag."]}}